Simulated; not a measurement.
{"formula": "RbGeSbBr6", "space_group": "P312", "property": "Bader charges", "method": {"name": "r²SCAN+rVV10, with Bader's analysis of the density", "program": "our DFT code", "known_error": "In our tests on over 100 crystals, our DFT code's and VASP's mean charges of an element differed by 0.01 e in the median, and by about 0.3 e at most, in perchlorates, where our DFT code's match a calculation with all the electrons."}, "notes": ["A Bader charge is not an oxidation state: in a salt it's usually smaller, and in an alloy it also counts how the atoms share the space.", "Our own script averages the atoms' charges, and gives any maximum of the density on a bond between two like atoms of a non-metal or metalloid to those atoms.", "The values leave out spin–orbit coupling.", "The remaining notes are on the crystal's structure and ground state.", "The gap of a halide in r²SCAN+rVV10 is typically 25 to 35% too narrow, by our tests.", "With spin–orbit coupling a gap in r²SCAN+rVV10 is usually too narrow, so it needn't be nearer the real one than the gap without."], "structure": {"cell": {"a": 7.227, "c": 7.264}, "sites": [["Rb", "1a", 0, 0, 0], ["Ge", "1d", "1/3", "2/3", 0.5], ["Sb", "1f", "2/3", "1/3", 0.5], ["Br", "6l", 0.001, 0.3766, 0.2718]], "relaxed_in": "r²SCAN+rVV10", "starting_structure": "a calculated one from the Alexandria database"}, "values": {"mean_charges_e": {"Rb": 0.86, "Ge": 1.03, "Sb": 1.45, "Br": -0.56}, "mean_basin_volumes_Å3": {"Rb": 29.6, "Ge": 17.7, "Sb": 20.6, "Br": 41.6}}, "ground_state": {"method": "r²SCAN+rVV10", "program": "our DFT code", "energy_above_hull_meV_per_atom": 50, "magnetic_order": "none"}, "notes_on_the_results": {"notes": ["The basins leave out 3% of the cell, where the density is under 0.001 electrons per bohr³."]}, "run_times": {"this_property": ["Our DFT code, r²SCAN+rVV10 single point with Bader charges (9 atoms, 5×5×5 k-mesh): 12 s on 4 vCPUs (AMD EPYC)."]}}